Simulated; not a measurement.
{"formula": "ZrTiCS", "space_group": "P-6m2", "property": "orbital make-up of the electronic states", "method": {"name": "r²SCAN, with Löwdin's projections of the states", "program": "our DFT code", "known_error": "In our tests on 61 crystals, our DFT code and VASP agreed within 0.05 eV on a centre and 1 point on a share nine times in ten, but another choice of orbitals often changes a share by 10 to 60% of itself, and typically moves a centre by 0.1 eV, or by 0.3 for an early metal's d and 0.7 for a metal's p."}, "notes": ["Our DFT code projects the states on free atoms' orbitals, made orthogonal by Löwdin's method, and our own script averages over energy, so counts and shares are approximate.", "A shell's centre is the mean energy of the middle 80% of its filled states, over all its element's atoms, and its marks are the means around their 10% and 90% points. Its count includes its share of the bonds, so a formally empty shell has one too.", "Energies are from the Fermi level, and states are counted down to −17 eV. A shell may have gaps between its marks, so its centre is a mean and needn't be a level. Weight in a distant band can pull a mark far out, and the centre too.", "Densities of states are of both spins, and are converged to about 5%, except beside narrow peaks and in dips. Those at the Fermi level are averaged over about 0.1 eV, so beside a steep edge they take in its tail.", "The rest of the states lies in shells that aren't named, such as most elements' outer s, or in no orbital, as between the atoms. Most metals' empty p shells aren't projected on, so their neighbours' counts and shares take in part of that weight."], "structure": {"cell": {"a": 3.322, "c": 11.712}, "sites": [["Zr", "2g", 0, 0, 0.342], ["Ti", "2h", "1/3", "2/3", 0.1424], ["C", "2i", "2/3", "1/3", 0.2335], ["S", "1a", 0, 0, 0], ["S", "1d", "1/3", "2/3", 0.5]], "relaxed_in": "r²SCAN", "starting_structure": "a calculated one from the Open Quantum Materials Database"}, "values": {"filled_shells": {"Zr 4d": {"electrons_per_atom": 3.0, "centre_eV": -3.73, "lower_mark_eV": null, "upper_mark_eV": -0.7}, "Ti 3d": {"electrons_per_atom": 2.8, "centre_eV": -3.09, "lower_mark_eV": -7.8, "upper_mark_eV": -0.6}, "C 2p": {"electrons_per_atom": 3.4, "centre_eV": -3.55, "lower_mark_eV": -5.0, "upper_mark_eV": -2.7}, "S 3p": {"electrons_per_atom": 4.6, "centre_eV": -5.1, "lower_mark_eV": -6.7, "upper_mark_eV": -3.0}}, "states_at_the_fermi_level_per_eV_per_atom": 0.22, "mean_states_per_eV_per_atom_in_ranges_from_the_fermi_level": {"−1.5 to 0 eV": 0.29, "−0.3 to 0 eV": 0.17, "0 to 0.3 eV": 0.32, "0 to 1.5 eV": 0.49}, "shares_at_the_fermi_level_percent": {"Ti 3d": 58, "Zr 4d": 32, "S 3p": 3, "C 2p": 3, "the rest": 3}, "states_at_the_fermi_level_per_eV_per_atom_of_its_element": {"Zr 4d": 0.28, "Ti 3d": 0.5, "C 2p": 0.027, "S 3p": 0.03}}, "ground_state": {"method": "r²SCAN", "program": "our DFT code", "energy_above_hull_meV_per_atom": 35, "magnetic_order": "none"}, "notes_on_the_results": {"notes": ["Part of Zr 4d lies far down, among the s bands, which pull its lower mark down to −9.7 eV, so that isn't given as a value.", "Within 1.5 eV of the Fermi level the density of states, per eV and atom and averaged over about 0.1 eV, is highest (0.90) at the upper end of that range. Within 1.5 eV of the Fermi level it is lowest (0.17) at −0.15 eV."]}, "run_times": {"this_property": ["Our DFT code, r²SCAN single point with density of states (8 atoms, 432 k-points, 3,174-point k-mesh for the density of states): 47 s on 4 vCPUs (Intel Xeon)."]}}